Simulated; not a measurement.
{"material": "amorphous Zr₇₉Al₂₁ oxide", "family": "amorphous high-κ oxides", "design": {"base": "Zr", "second": "Al", "second_percent": 21, "third": null, "third_percent": 0, "fourth": null, "fourth_percent": 0, "nitrogen": 0}, "nominal_atomic_percent": {"Al": 7.25, "O": 65.46, "Zr": 27.29}, "method": "One cell of this glass, which learned potentials quenched from the melt and DFT then relaxed. One cell's values scatter about the glass's. Springs kept the hot anions from pairing. So fast a quench leaves more disorder than a real glass has, and the composition may really crystallise or unmix. VASP then calculated the cells in r²SCAN+rVV10 at one k-point, without spin. A cell counts as relaxed if no force is over 0.15 eV/Å. A learned potential proposes how the ions follow a strain or a field, and directions in which it slides are pinned. That can leave one cell's modulus a fifth too high. The moduli are Voigt's averages, an upper bound. Neighbours are counted within 1.32 times the cation's usual distance to its three nearest anions, and their means are over the cations. The mean bond length averages each kind of bond's median. The formation energy is from the elements' crystals and molecules, whose runs had their own cutoff and k-meshes, with no correction. The electrons' responses are plain r²SCAN's. The spectrum is of independent electrons on a finer mesh, with the empty bands raised by HSE06's shift. Tauc's line is fitted where α is 30,000 to 200,000 per cm, and no gap is given where it ends well below the cells' lowest transitions. The index is at 633 nm, from ε∞ in a finite field, with that spectrum's dispersion.", "check_against_measurements": {"summary": "Against measurements on dense films and bulk glasses of oxides and oxynitrides, this method's mean error, and its root-mean-square error in a change, were: density 1% low and 5% (45 cases); Young's modulus 18% low and 21% (29 cases); index 1% high and 3% (34 cases); dielectric constant κ 3% low and 37% (76 cases); Tauc gap 13% low and 23% (31 cases, and 1 with no value). Over amorphous materials of all sorts, they were 1% high and 2% for 50 bond lengths, and 1% high and 13% for 53 coordination numbers. No formation energy or thermal conductivity was compared.", "properties": {"density": {"bar": "met", "least_change_taken_as_resolved": "12%"}, "Young's modulus": {"bar": "missed, with an error in a change of 21% (23% among films), against a bar of 11% and 64% for predicting no change", "least_change_taken_as_resolved": "26%"}, "refractive index": {"bar": "missed, with an error in a change of 4.1% among films, against a bar of 3.5% and 19% for predicting no change", "least_change_taken_as_resolved": "7%"}, "dielectric constant κ": {"bar": "missed, with an error in a change of 37% (45% among films), against a bar of 15% and 90% for predicting no change", "least_change_taken_as_resolved": "57%"}, "Tauc gap": {"bar": "missed, with an error in a change of 23%, against a bar of 9% and 39% for predicting no change", "least_change_taken_as_resolved": "26%"}, "mean bond length": {"bar": "missed, with an error in a change of 2.7% among films, against a bar of 2% and 22% for predicting no change", "least_change_taken_as_resolved": "4%"}, "mean coordination number": {"bar": "missed, with an error in a change of 13% (15% among films), against a bar of 10% and 69% for predicting no change", "least_change_taken_as_resolved": "17%"}}}, "known_limit": "In the comparison with measurements, five of nine films with much La or Zr had a calculated κ of 1.6 to 1.8 times the measured one, though two of LaLuO₃ had a third too little. So a rise in κ that comes from adding either may not be real.", "atoms_in_the_cell": {"Al": 8, "O": 66, "Zr": 27}, "density_g_per_cm3": 4.951, "youngs_modulus_gpa": 149.5, "mean_coordination": 6.0, "mean_bond_length_angstrom": 2.074, "formation_energy_ev_per_atom": -3.57, "static_dielectric_constant": 18.715, "refractive_index": 2.068, "tauc_gap_ev": 5.349, "bulk_modulus_gpa": 130.339, "shear_modulus_gpa": 57.112, "electronic_dielectric_constant": 4.145, "hse06_gap_between_levels_at_gamma_ev": 5.378, "failures": [], "structure_from_the_learned_potential": {"cubic_cell_side_angstrom": 10.797, "positions_angstrom": {"Al": [[5.917, 8.381, 9.505], [6.291, 3.939, 1.159], [4.124, 10.192, 9.467], [7.225, 3.347, 4.411], [2.925, 7.04, 9.238], [5.852, 0.366, 4.77], [5.023, 6.33, 7.223], [2.266, 7.569, 6.318]], "O": [[5.862, 2.238, 8.284], [4.029, 6.047, 10.314], [6.424, 8.0, 0.346], [4.128, 8.447, 9.919], [10.794, 6.118, 3.869], [0.18, 10.441, 8.929], [1.236, 6.047, 6.121], [8.575, 0.936, 9.071], [9.473, 5.895, 9.652], [8.286, 3.572, 8.167], [8.562, 4.29, 4.96], [10.761, 3.812, 6.731], [1.402, 7.713, 9.913], [6.455, 7.275, 8.257], [5.271, 8.289, 2.739], [7.002, 9.775, 5.478], [10.322, 9.731, 4.844], [1.143, 8.92, 3.077], [3.873, 5.093, 6.345], [3.321, 7.208, 4.793], [3.388, 0.106, 8.018], [1.694, 0.791, 4.326], [9.273, 8.459, 10.286], [2.173, 9.347, 5.739], [4.321, 10.266, 4.561], [7.599, 10.565, 0.59], [9.467, 0.772, 6.509], [1.695, 4.653, 0.603], [2.804, 2.79, 5.713], [7.054, 2.427, 0.349], [9.146, 8.906, 7.474], [9.49, 1.4, 3.463], [4.693, 3.563, 0.5], [6.658, 0.137, 3.068], [8.276, 7.374, 2.269], [3.978, 2.013, 2.833], [0.847, 8.127, 7.399], [4.851, 0.576, 10.647], [0.792, 3.689, 2.848], [2.983, 4.793, 3.557], [5.933, 6.796, 5.742], [9.724, 1.431, 0.878], [7.196, 1.675, 4.98], [7.17, 5.213, 0.107], [2.472, 10.438, 10.354], [2.893, 7.216, 1.894], [1.197, 0.974, 7.029], [8.864, 7.369, 4.999], [0.2, 10.044, 1.023], [5.715, 4.86, 8.005], [3.153, 3.04, 8.258], [5.934, 9.995, 8.89], [2.163, 5.412, 8.716], [7.123, 3.254, 2.648], [3.579, 7.371, 7.584], [8.817, 6.298, 7.311], [8.944, 9.752, 2.864], [1.442, 1.511, 1.959], [5.5, 5.441, 2.391], [2.359, 2.26, 10.646], [0.206, 2.475, 9.389], [5.698, 3.966, 5.039], [9.768, 4.38, 1.206], [3.162, 9.958, 1.888], [0.084, 7.097, 1.517], [4.895, 1.319, 5.964]], "Zr": [[4.675, 5.627, 4.374], [8.594, 0.165, 4.828], [3.238, 4.109, 10.099], [1.783, 1.041, 9.017], [6.617, 1.114, 9.611], [7.941, 1.468, 1.917], [0.166, 9.965, 6.774], [10.204, 7.577, 8.743], [9.998, 7.97, 3.372], [9.537, 10.475, 10.391], [9.886, 5.477, 5.646], [7.591, 7.979, 6.399], [9.069, 6.126, 0.795], [2.363, 2.722, 3.694], [4.846, 3.164, 6.861], [1.704, 8.766, 0.823], [0.386, 2.971, 0.807], [3.256, 8.883, 3.661], [3.452, 1.059, 1.183], [1.937, 4.391, 7.001], [1.391, 5.594, 2.422], [0.286, 0.147, 2.942], [3.018, 0.493, 5.978], [7.091, 9.097, 2.029], [9.722, 2.302, 7.836], [4.848, 6.889, 1.202], [7.575, 5.234, 8.798]]}}, "structure_relaxed_by_dft": {"cubic_cell_side_angstrom": 10.78, "positions_angstrom": {"Al": [[5.895, 8.353, 9.499], [6.301, 3.936, 1.167], [4.119, 10.177, 9.439], [7.223, 3.347, 4.403], [2.913, 7.022, 9.222], [5.825, 0.362, 4.736], [4.998, 6.309, 7.223], [2.249, 7.545, 6.297]], "O": [[5.832, 2.209, 8.264], [4.046, 6.04, 10.282], [6.398, 7.981, 0.357], [4.103, 8.435, 9.903], [10.769, 6.147, 3.867], [0.193, 10.402, 8.917], [1.241, 6.006, 6.098], [8.585, 0.93, 9.079], [9.472, 5.864, 9.617], [8.25, 3.544, 8.144], [8.56, 4.291, 4.935], [10.721, 3.814, 6.734], [1.393, 7.698, 9.888], [6.426, 7.24, 8.256], [5.257, 8.219, 2.764], [6.978, 9.759, 5.453], [10.304, 9.726, 4.831], [1.145, 8.941, 3.065], [3.864, 5.085, 6.328], [3.298, 7.187, 4.785], [3.376, 0.091, 7.989], [1.682, 0.799, 4.322], [9.243, 8.404, 10.297], [2.155, 9.326, 5.74], [4.304, 10.232, 4.558], [7.595, 10.541, 0.584], [9.435, 0.741, 6.528], [1.742, 4.642, 0.613], [2.793, 2.792, 5.704], [7.068, 2.422, 0.347], [9.111, 8.892, 7.491], [9.477, 1.424, 3.499], [4.71, 3.536, 0.494], [6.592, 0.145, 3.031], [8.258, 7.39, 2.283], [3.999, 1.998, 2.853], [0.811, 8.08, 7.348], [4.856, 0.576, 10.613], [0.772, 3.686, 2.868], [2.982, 4.79, 3.533], [5.913, 6.79, 5.746], [9.736, 1.418, 0.919], [7.176, 1.674, 4.958], [7.173, 5.215, 0.117], [2.481, 10.437, 10.334], [2.882, 7.209, 1.884], [1.176, 0.997, 7.017], [8.852, 7.385, 5.013], [0.215, 10.025, 1.01], [5.673, 4.836, 8.018], [3.137, 3.008, 8.238], [5.926, 9.96, 8.865], [2.169, 5.392, 8.703], [7.139, 3.25, 2.644], [3.56, 7.356, 7.57], [8.773, 6.286, 7.3], [8.912, 9.787, 2.847], [1.477, 1.531, 1.96], [5.502, 5.39, 2.377], [2.37, 2.262, 10.621], [0.193, 2.474, 9.398], [5.715, 3.982, 5.042], [9.829, 4.456, 1.19], [3.202, 9.936, 1.874], [0.091, 7.124, 1.518], [4.879, 1.321, 5.925]], "Zr": [[4.678, 5.627, 4.363], [8.58, 0.171, 4.834], [3.265, 4.094, 10.068], [1.79, 1.052, 8.996], [6.622, 1.102, 9.589], [7.929, 1.457, 1.922], [0.169, 9.947, 6.768], [10.182, 7.55, 8.723], [9.978, 7.993, 3.377], [9.53, 10.44, 10.39], [9.868, 5.489, 5.635], [7.555, 7.974, 6.408], [9.064, 6.186, 0.772], [2.37, 2.732, 3.685], [4.835, 3.158, 6.84], [1.727, 8.756, 0.81], [0.396, 2.979, 0.793], [3.228, 8.861, 3.652], [3.476, 1.062, 1.184], [1.919, 4.352, 6.988], [1.369, 5.588, 2.412], [0.274, 0.184, 2.922], [3.008, 0.49, 5.958], [7.055, 9.085, 2.039], [9.712, 2.293, 7.822], [4.844, 6.849, 1.204], [7.553, 5.215, 8.782]]}}, "run_times": ["melt and quench on the learned potential PET-MAD-S 1.6 (with VASP's single points, to correct its pressure), 6 runs (96 to 104 atoms): 3,431 to 15,597 s each on 4 vCPUs (AMD EPYC, Intel Xeon).", "r²SCAN+rVV10 relaxation in VASP, 6 runs (96 to 104 atoms): 263 to 486 s each on 16 vCPUs (AMD EPYC, Intel Xeon).", "r²SCAN response to a field in VASP, 4 runs (96 to 101 atoms): 927 to 1,579 s each on 16 vCPUs (AMD EPYC, Intel Xeon).", "r²SCAN+rVV10 force constants in VASP, 4 runs (96 to 101 atoms): 457 to 613 s each on 16 vCPUs (AMD EPYC).", "r²SCAN+rVV10 elastic constants in VASP, 6 runs (96 to 104 atoms): 596 to 1,074 s each on 16 vCPUs (AMD EPYC, Intel Xeon).", "HSE06 levels in VASP, 4 runs (96 to 101 atoms): 163 to 241 s each on 16 vCPUs (AMD EPYC, Intel Xeon).", "r²SCAN optical spectrum in VASP, 4 runs (96 to 101 atoms): 578 to 781 s each on 16 vCPUs (AMD EPYC, Intel Xeon)."]}